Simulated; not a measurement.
{"formula": "CaMg8Al4", "space_group": "I4/mmm", "property": "electric field gradients and quadrupole couplings", "method": {"name": "r²SCAN", "program": "dft", "known_error": "In our tests on 74 crystals, 83 quadrupole couplings of various elements lay typically 10% from the measured ones, and within 25% four times in five, though small ones can be far off."}, "notes": ["The gradients are for atoms at rest. Vzz is the tensor's principal value of largest size. A coupling is the size of eQVzz/h, for the isotope's tabulated quadrupole moment Q (Stone, IAEA, INDC(NDS)-0833, 2021). A site's number counts its element's sites in the structure's order."], "caution": "Some of these results are doubtful; see the notes after them.", "values": {"sites": {"Ca": {"Vzz_1e21_V_per_m2": -0.86, "asymmetry": 0.0, "isotope": "43Ca", "quadrupole_coupling_size_MHz": 0.848, "highest_NQR_line_MHz": 0.182}, "Mg1": {"Vzz_1e21_V_per_m2": 0.3, "asymmetry": 0.05, "isotope": "25Mg", "quadrupole_coupling_size_MHz": 1.43, "highest_NQR_line_MHz": 0.428}, "Mg2": {"Vzz_1e21_V_per_m2": 0.68, "asymmetry": 0.5, "isotope": "25Mg", "quadrupole_coupling_size_MHz": 3.26, "highest_NQR_line_MHz": 0.934}, "Al": {"Vzz_1e21_V_per_m2": 0.63, "asymmetry": 0.79, "Vzz_axis": "at 33° to its shortest bond (to Al)", "isotope": "27Al", "quadrupole_coupling_size_MHz": 2.24, "highest_NQR_line_MHz": 0.614}}}, "structure": {"cell": {"a": 9.952, "c": 5.643}, "sites": [["Ca", "2a", 0, 0, 0], ["Mg", "8i", 0.3512, 0, 0], ["Mg", "8j", 0.2844, 0.5, 0], ["Al", "8f", 0.25, 0.25, 0.25]], "relaxed_in": "r²SCAN", "starting_structure": "a calculated one from the Alexandria database"}, "ground_state": {"method": "r²SCAN", "program": "dft", "energy_above_hull_meV_per_atom": 22, "magnetic_order": "none"}, "notes_on_the_results": {"notes": ["By Löwdin's projections, Al's p orbital along the axis of Vzz holds 0.94 electrons, and the two across it 1.15 each on average. These counts move charge from anions to cations, so they compare only between sites with like neighbours, and to about 0.03 electron. In our tests such counts followed large changes of a gradient, but not always those of about 10%.", "At Ca, Mg1 and Mg2, a coarser mesh of k-points may change the gradient by up to a quarter, or by 0.04 × 10²¹ V/m² where it is small."]}, "run_times": {"this_property": ["r²SCAN single point with electric field gradients (13 atoms, 768 k-points): 8 s on 16 vCPUs (AMD EPYC).", "r²SCAN single point with electric field gradients (13 atoms, 320 k-points): 11 s on 4 vCPUs (AMD EPYC).", "r²SCAN single point (13 atoms, 320 k-points): 18 s on 4 vCPUs (AMD EPYC).", "Together these used 4.1 vCPU-minutes."]}}